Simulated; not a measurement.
{"formula": "RbPbAs", "space_group": "P6_3mc", "property": "band gap under pressure", "method": {"name": "r²SCAN+rVV10, from cells of slightly less and more volume with the shape and atoms relaxed, at 0 K", "program": "dft", "known_error": "In our tests of r²SCAN on nine mostly stiff crystals without moments, the gap's dE/d ln V was on average 1.0 eV from the measured one and its dE/dP 7 meV per GPa, though a soft crystal's error per GPa can be many times that."}, "notes": ["The remaining notes are on the crystal's structure and ground state.", "The ground state's two gaps alone don't show whether spin–orbit coupling has inverted the bands.", "Without spin–orbit coupling, the gap in r²SCAN+rVV10 of a compound of Pb, Bi or Po can be far wider than the real one, as it is in PbTe and Bi₂Te₃.", "With spin–orbit coupling a gap in r²SCAN+rVV10 is usually too narrow, unless the bands are inverted, so it needn't be nearer the real one than the gap without."], "caution": "Some of these results are doubtful; see the notes after them.", "values": {"gap_slope_with_pressure_meV_per_GPa": 23.0, "gap_slope_with_log_volume_eV": -0.58, "least_direct_gap_slope_with_log_volume_eV": -0.47, "hydrostatic_bulk_modulus_GPa": 25.3}, "structure": {"cell": {"a": 4.307, "c": 12.937}, "sites": [["Rb", "2b", "1/3", "2/3", 0], ["Pb", "2a", 0, 0, 0.2221], ["As", "2b", "1/3", "2/3", 0.3256]], "relaxed_in": "r²SCAN+rVV10", "starting_structure": "a calculated one, made by putting other elements into a structure from the Materials Project or the Crystallography Open Database and relaxing it with the learned potential PET-OMat"}, "ground_state": {"method": "r²SCAN+rVV10", "program": "dft", "energy_above_hull_meV_per_atom": 0, "band_gap_eV": 0.57, "band_gap_with_spin_orbit_eV": 0.35, "magnetic_order": "none"}, "notes_on_the_results": {"notes": ["With 2% less and more volume (steps of 0.02 in ln V), and the shape and atoms relaxed, the pressure changes by +0.53 and −0.48 GPa, which is a bulk modulus of 25.3 GPa. Each 1% of volume changes a by 0.28% and c by 0.44%.", "The r²SCAN+rVV10 gap changes by +14 meV when squeezed and by −10 meV when stretched, so dE/d ln V is −0.58 eV and dE/dP is 23.0 meV per GPa.", "The least direct gap changes by +12 meV when squeezed and by −7 meV when stretched, so its dE/d ln V is −0.47 eV and its dE/dP is 18.5 meV per GPa. The two sides differ, so that slope is rough.", "A slope of under 1 eV in the volume is within the method's error, so even its sign is unsure.", "Spin–orbit coupling may invert the bands, and these values, which leave it out, could then be far off."]}, "run_times": {"this_property": ["r²SCAN+rVV10 relaxation in a fixed cell, 5 runs (6 atoms, 243 k-points): from 15 s (1 step) to 33 s (4 steps) on 4 vCPUs (Intel Xeon), summing to 1.9 min.", "r²SCAN+rVV10 single point with band energies, 3 runs (6 atoms, bands at 43 k-points): from 13 s (147 k-points) to 18 s (192 k-points) on 4 vCPUs (Intel Xeon), summing to 46 s.", "Together these used 11 vCPU-minutes."]}}